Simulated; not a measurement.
{"formula": "RbGd2AgS4", "space_group": "Cmcm", "property": "Bader charges", "method": {"name": "r²SCAN+rVV10, with Bader's analysis of the density", "program": "our DFT code", "known_error": "In our tests on over 100 crystals, our DFT code's and VASP's mean charges of an element differed by 0.01 e in the median, and by about 0.3 e at most, in perchlorates, where our DFT code's match a calculation with all the electrons."}, "notes": ["Sites are numbered by element in the order of the structure's list, and are given only where an element's atoms differ by 0.05 e or more.", "A Bader charge is not an oxidation state: in a salt it's usually smaller, and in an alloy it also counts how the atoms share the space.", "Our own script averages the atoms' charges, and gives any maximum of the density on a bond between two like atoms of a non-metal or metalloid to those atoms.", "The remaining notes are on the crystal's structure and ground state.", "The gap in r²SCAN+rVV10 is typically 20 to 30% too narrow, by our tests.", "r²SCAN+rVV10 can choose the wrong magnetic order, or give one to a crystal that really has none."], "structure": {"cell": {"a": 4.083, "b": 13.677, "c": 14.185}, "sites": [["Rb", "4c", 0, 0.1149, 0.25], ["Ag", "4c", 0, 0.8352, 0.25], ["Gd", "8f", 0, 0.368, 0.0642], ["S", "4a", 0, 0, 0], ["S", "4c", 0, 0.4387, 0.25], ["S", "8f", 0, 0.2627, 0.6018]], "relaxed_in": "r²SCAN+rVV10", "starting_structure": "a calculated one, made by putting other elements into a structure from the Materials Project or the Crystallography Open Database and relaxing it with the learned potential PET-OMat"}, "values": {"mean_charges_e": {"Rb": 0.81, "Ag": 0.27, "Gd": 1.93, "S": -1.23}, "charges_of_unlike_sites_e": {"S1": -1.37, "S2": -1.12, "S3": -1.23}, "mean_basin_volumes_Å3": {"Rb": 25.4, "Ag": 19.2, "Gd": 17.0, "S": 29.8}}, "ground_state": {"method": "r²SCAN+rVV10", "program": "our DFT code", "energy_above_hull_meV_per_atom": 13, "magnetic_order": "antiferromagnetic"}, "run_times": {"this_property": ["Our DFT code, r²SCAN+rVV10 single point with Bader charges (16 atoms, 96 k-points, spin-polarised): 93 s on 16 vCPUs (Intel Xeon)."]}}